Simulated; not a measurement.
{"series": "Ions by the loss of X from In(NEtMe)X, in the gas", "what_changes": "the ligand X", "about": "These values are gathered from the members' own records, and the series may have further members that aren't given here. A pair of members is compared in the methods that have both. The methods disagree on it if two put it in opposite orders, each by more than any stated margin, and it's otherwise too close to tell if one is within that margin. Signs are counted likewise. A percentage is null where the mean size is within the margin. Agreement between methods doesn't show that they're right.", "quantities": [{"quantity": "the threshold at 0 K of dissociative attachment, with the electron on what is lost, in eV", "methods_and_checks": ["A threshold is the least energy that an electron has to bring for the parts at rest, with no barrier or resonance calculated, and a negative one means that the step gives out energy. Single points in PySCF, in a triple-zeta basis with diffuse functions (quadruple zeta for CCSD(T)), on ωB97X-D3(BJ) structures, with a shared spin–orbit shift and, unless the value is vertical, zero-point energy. A member may never have been made. Each ion has the lowest form that any start reached. Other isomers weren't searched for, and may lie lower. Thresholds of attachment aren't checked against measurements."], "members": [{"member": "e⁻ + InH(NEtMe) → In(NEtMe) + H⁻ (X = H)", "ωB97M-V": 0.34, "PBE0-D3(BJ)": 0.47, "r²SCAN-D4": 0.5, "B2GP-PLYP-D3(BJ)": 0.4, "CCSD(T)": 0.3}, {"member": "e⁻ + InMe(NEtMe) → In(NEtMe) + CH3⁻ (X = Me)", "ωB97M-V": 0.77, "PBE0-D3(BJ)": 0.87, "r²SCAN-D4": 0.87, "B2GP-PLYP-D3(BJ)": 0.72, "CCSD(T)": 0.69}, {"member": "e⁻ + InCl(NEtMe) → In(NEtMe) + Cl⁻ (X = Cl)", "ωB97M-V": -1.12, "PBE0-D3(BJ)": -1.0, "r²SCAN-D4": -0.93, "B2GP-PLYP-D3(BJ)": -1.15, "CCSD(T)": -1.21}, {"member": "e⁻ + In(NEtMe)2 → In(NEtMe) + NEtMe⁻ (X = NEtMe, ethylmethylamido)", "ωB97M-V": 0.06, "PBE0-D3(BJ)": 0.11, "r²SCAN-D4": 0.17, "B2GP-PLYP-D3(BJ)": 0.04}], "agreement": {"margin": 0.05, "all methods": {"on_each_member's_sign": {"agree": 3, "disagree": 0, "too_close_to_tell": 1}, "on_each_pair's_order": {"agree": 6, "disagree": 0}}, "PBE0-D3(BJ) against ωB97M-V": {"on_each_member's_sign": {"agree": 4, "disagree": 0}, "on_each_pair's_order": {"agree": 6, "disagree": 0}, "mean_difference": 0.1, "mean_absolute_difference_as_percent_of_the_mean_size": 17.5, "mean_absolute_difference_in_changes_between_members_as_percent_of_their_mean_size": 4.4}, "r²SCAN-D4 against ωB97M-V": {"on_each_member's_sign": {"agree": 4, "disagree": 0}, "on_each_pair's_order": {"agree": 6, "disagree": 0}, "mean_difference": 0.14, "mean_absolute_difference_as_percent_of_the_mean_size": 24.5, "mean_absolute_difference_in_changes_between_members_as_percent_of_their_mean_size": 5.4}, "B2GP-PLYP-D3(BJ) against ωB97M-V": {"on_each_member's_sign": {"agree": 3, "disagree": 0, "too_close_to_tell": 1}, "on_each_pair's_order": {"agree": 6, "disagree": 0}, "mean_difference": -0.01, "mean_absolute_difference_as_percent_of_the_mean_size": 7.0, "mean_absolute_difference_in_changes_between_members_as_percent_of_their_mean_size": 5.7}, "CCSD(T) against ωB97M-V": {"on_each_member's_sign": {"agree": 3, "disagree": 0}, "on_each_pair's_order": {"agree": 3, "disagree": 0}, "mean_difference": -0.07, "mean_absolute_difference_as_percent_of_the_mean_size": 9.4, "mean_absolute_difference_in_changes_between_members_as_percent_of_their_mean_size": 2.6}}}, {"quantity": "the threshold at 0 K of dissociative ionisation, in eV", "methods_and_checks": ["A threshold is the least energy that an electron has to bring for the parts at rest, with no barrier or resonance calculated, and a negative one means that the step gives out energy. Single points in PySCF, in a triple-zeta basis with diffuse functions (quadruple zeta for CCSD(T)), on ωB97X-D3(BJ) structures, with a shared spin–orbit shift and, unless the value is vertical, zero-point energy. A member may never have been made. Each ion has the lowest form that any start reached. Other isomers weren't searched for, and may lie lower. The check that follows covers only the members that are marked as within it. On 16 measured thresholds of dissociative ionisation (of halomethanes, three hydrides and three carbonyls), ωB97M-V is off by a mean of 0.25 eV (2.1%), which passes the limit of 3% that was set beforehand, as do its trends."], "members": [{"member": "e⁻ + InH(NEtMe) → In(NEtMe)⁺ + H + 2 e⁻ (X = H)", "ωB97M-V": 7.9, "PBE0-D3(BJ)": 7.74, "r²SCAN-D4": 7.9, "B2GP-PLYP-D3(BJ)": 7.74, "CCSD(T)": 7.93}, {"member": "e⁻ + InMe(NEtMe) → In(NEtMe)⁺ + CH3 + 2 e⁻ (X = Me)", "ωB97M-V": 7.63, "PBE0-D3(BJ)": 7.49, "r²SCAN-D4": 7.46, "B2GP-PLYP-D3(BJ)": 7.49, "CCSD(T)": 7.66}, {"member": "e⁻ + InCl(NEtMe) → In(NEtMe)⁺ + Cl + 2 e⁻ (X = Cl)", "ωB97M-V": 9.27, "PBE0-D3(BJ)": 9.22, "r²SCAN-D4": 9.36, "B2GP-PLYP-D3(BJ)": 9.18, "CCSD(T)": 9.23}, {"member": "e⁻ + In(NEtMe)2 → In(NEtMe)⁺ + NEtMe + 2 e⁻ (X = NEtMe, ethylmethylamido)", "ωB97M-V": 7.43, "PBE0-D3(BJ)": 7.3, "r²SCAN-D4": 7.4, "B2GP-PLYP-D3(BJ)": 7.43}], "agreement": {"margin": 0.05, "all methods": {"on_each_member's_sign": {"agree": 4, "disagree": 0}, "on_each_pair's_order": {"agree": 6, "disagree": 0}}, "PBE0-D3(BJ) against ωB97M-V": {"on_each_member's_sign": {"agree": 4, "disagree": 0}, "on_each_pair's_order": {"agree": 6, "disagree": 0}, "mean_difference": -0.12, "mean_absolute_difference_as_percent_of_the_mean_size": 1.5, "mean_absolute_difference_in_changes_between_members_as_percent_of_their_mean_size": 5.9}, "r²SCAN-D4 against ωB97M-V": {"on_each_member's_sign": {"agree": 4, "disagree": 0}, "on_each_pair's_order": {"agree": 6, "disagree": 0}, "mean_difference": -0.0275, "mean_absolute_difference_as_percent_of_the_mean_size": 0.9, "mean_absolute_difference_in_changes_between_members_as_percent_of_their_mean_size": 14.0}, "B2GP-PLYP-D3(BJ) against ωB97M-V": {"on_each_member's_sign": {"agree": 4, "disagree": 0}, "on_each_pair's_order": {"agree": 6, "disagree": 0}, "mean_difference": -0.0975, "mean_absolute_difference_as_percent_of_the_mean_size": 1.2, "mean_absolute_difference_in_changes_between_members_as_percent_of_their_mean_size": 9.2}, "CCSD(T) against ωB97M-V": {"on_each_member's_sign": {"agree": 3, "disagree": 0}, "on_each_pair's_order": {"agree": 3, "disagree": 0}, "mean_difference": 0.00667, "mean_absolute_difference_as_percent_of_the_mean_size": 0.4, "mean_absolute_difference_in_changes_between_members_as_percent_of_their_mean_size": 4.3}}}, {"quantity": "the threshold at 0 K of dissociative attachment, with the electron on what remains, in eV", "methods_and_checks": ["A threshold is the least energy that an electron has to bring for the parts at rest, with no barrier or resonance calculated, and a negative one means that the step gives out energy. Single points in PySCF, in a triple-zeta basis with diffuse functions (quadruple zeta for CCSD(T)), on ωB97X-D3(BJ) structures, with a shared spin–orbit shift and, unless the value is vertical, zero-point energy. A member may never have been made. Each ion has the lowest form that any start reached. Other isomers weren't searched for, and may lie lower. Thresholds of attachment aren't checked against measurements."], "members": [{"member": "e⁻ + InH(NEtMe) → In(NEtMe)⁻ + H (X = H)", "ωB97M-V": 1.01, "PBE0-D3(BJ)": 0.85, "r²SCAN-D4": 0.92, "B2GP-PLYP-D3(BJ)": 0.85, "CCSD(T)": 0.9}, {"member": "e⁻ + InMe(NEtMe) → In(NEtMe)⁻ + CH3 (X = Me)", "ωB97M-V": 0.73, "PBE0-D3(BJ)": 0.6, "r²SCAN-D4": 0.48, "B2GP-PLYP-D3(BJ)": 0.6, "CCSD(T)": 0.62}, {"member": "e⁻ + InCl(NEtMe) → In(NEtMe)⁻ + Cl (X = Cl)", "ωB97M-V": 2.37, "PBE0-D3(BJ)": 2.33, "r²SCAN-D4": 2.38, "B2GP-PLYP-D3(BJ)": 2.29, "CCSD(T)": 2.19}, {"member": "e⁻ + In(NEtMe)2 → In(NEtMe)⁻ + NEtMe (X = NEtMe, ethylmethylamido)", "ωB97M-V": 0.53, "PBE0-D3(BJ)": 0.41, "r²SCAN-D4": 0.42, "B2GP-PLYP-D3(BJ)": 0.54}], "agreement": {"margin": 0.05, "all methods": {"on_each_member's_sign": {"agree": 4, "disagree": 0}, "on_each_pair's_order": {"agree": 6, "disagree": 0}}, "PBE0-D3(BJ) against ωB97M-V": {"on_each_member's_sign": {"agree": 4, "disagree": 0}, "on_each_pair's_order": {"agree": 6, "disagree": 0}, "mean_difference": -0.113, "mean_absolute_difference_as_percent_of_the_mean_size": 9.7, "mean_absolute_difference_in_changes_between_members_as_percent_of_their_mean_size": 6.4}, "r²SCAN-D4 against ωB97M-V": {"on_each_member's_sign": {"agree": 4, "disagree": 0}, "on_each_pair's_order": {"agree": 6, "disagree": 0}, "mean_difference": -0.11, "mean_absolute_difference_as_percent_of_the_mean_size": 9.9, "mean_absolute_difference_in_changes_between_members_as_percent_of_their_mean_size": 13.8}, "B2GP-PLYP-D3(BJ) against ωB97M-V": {"on_each_member's_sign": {"agree": 4, "disagree": 0}, "on_each_pair's_order": {"agree": 6, "disagree": 0}, "mean_difference": -0.09, "mean_absolute_difference_as_percent_of_the_mean_size": 8.2, "mean_absolute_difference_in_changes_between_members_as_percent_of_their_mean_size": 9.7}, "CCSD(T) against ωB97M-V": {"on_each_member's_sign": {"agree": 3, "disagree": 0}, "on_each_pair's_order": {"agree": 3, "disagree": 0}, "mean_difference": -0.133, "mean_absolute_difference_as_percent_of_the_mean_size": 9.7, "mean_absolute_difference_in_changes_between_members_as_percent_of_their_mean_size": 4.3}}}]}